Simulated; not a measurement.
{"formula": "ScAuSi", "space_group": "P-6m2", "property": "vacancy", "of": {"defect": "Si vacancy", "charge": 0}, "method": {"name": "r²SCAN supercell, relaxed in a fixed cell", "program": "dft", "known_error": "In 25 pure metals the vacancy's energy was 0.3 eV from the measured one on average and up to 1.1 eV off; no alloy or metallic compound was checked, and of magnetic compounds only two oxides, whose O vacancies were 0.3 and 0.9 eV too high."}, "notes": ["The values leave out spin–orbit coupling."], "structure": {"cell": {"a": 4.222, "c": 6.87}, "sites": [["Sc", "1a", 0, 0, 0], ["Sc", "1b", 0, 0, 0.5], ["Au", "2h", "1/3", "2/3", 0.2146], ["Si", "2i", "2/3", "1/3", 0.296]], "relaxed_in": "r²SCAN", "starting_structure": "a measured one from the Crystallography Open Database"}, "values": {"formation_energy_with_its_atom_put_in_its_element_eV": null, "element_as": null, "change_of_net_moment_muB": null}, "ground_state": {"method": "r²SCAN", "program": "dft", "energy_above_hull_meV_per_atom": 0, "magnetic_order": "none"}, "notes_on_the_results": {"notes": ["Its energy isn't settled. It seems to shift the Fermi level of so small a supercell, which can make its energy far too high. In a supercell of 48 atoms that repeats every 10.0 Å, the calculation gave 2.06 eV for the vacancy, against Si (space group Fd-3m). A lone vacancy's energy in this crystal may be very different, so nothing here counts as a value. A learned potential (PET-OMat) gave DFT its first guess.", "The remaining notes are on the crystal's structure and ground state.", "Spin–orbit coupling takes the ground state's density of states at the Fermi level from 0.12 to 0.15 per eV per atom."]}, "run_times": {"this_property": ["The learned potential PET-OMat, relaxations of a supercell with a vacancy (47 atoms, 1 defect position): 34 s on 16 vCPUs (Intel Xeon).", "r²SCAN relaxation in a fixed cell, 2 runs (16 k-points): 28 s (48 atoms, 4 steps) and 32 s (47 atoms, 5 steps) on 16 vCPUs (AMD EPYC).", "r²SCAN single point, 4 runs (47 atoms): from 19 s (16 k-points) to 2.5 min (6×6×6 k-mesh) on 16 vCPUs (AMD EPYC), summing to 4.1 min.", "r²SCAN single point, 2 runs (6 atoms): 9 s (128 k-points) and 33 s (1,728 k-points) on 4 vCPUs (AMD EPYC).", "Together these used 94 vCPU-minutes.", "Its runs, timed or not, include those on the perfect crystal, but not any shared ones behind its element's energy."]}}